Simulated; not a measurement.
{"material": "amorphous SiO₂/largely crystalline HfO₂ with an oxide layer of 50% Ge and 50% Rb, at 3.6×10¹⁴ cations/cm²", "family": "thinner and thicker dipole layers between amorphous silica and largely crystalline hafnia", "design": {"dopant": "Rb", "codopant": "Ge", "share": 50, "cations": 4}, "added_cations_1e14_per_cm2": {"Ge": 1.81, "Rb": 1.81}, "method": "Learned potentials made this structure. NEP89 quenched the two films, and PET-MAD relaxed them, and then, with every mass set to 25 u, melted the middle of the stack at 5000 K, held it at 3200 K for 4.5 ps, cooled it to 1400 K in 9 ps and then to 100 K, and relaxed it. r²SCAN at 500 eV (PAW, Γ point, dipole correction) then relaxed it for up to 12 steps, towards 0.12 eV/Å. Atoms tagged 0 stayed where the potentials put them, and those tagged 2 moved as one body. The undoped stacks' and crystalline oxides' values were calculated beforehand in the DFT code, with the same PAW files. A threshold shift is the vacuum step of a blank, which is the same stack with a layer of HfO₂, less this stack's. The blank's layer has as many cations as this one. What HSE06 adds to the blank is taken from a blank with eight. No cell was tested for whether bonds still join the silica to the hafnia.", "check_against_measurements": "At this dose the method failed its check. With La, Al and Y, mean shifts from the blank were 0.165 V off, where predicting no shift gives 0.166, though the three came out in the measured order. From the stack with no layer, which wasn't the check's zero, they were 0.05 V off. The measured values were interpolated or scaled from other doses, and the other elements and quantities are unchecked at this one. No measured shift was compared for Ge. No measured shift was compared for Rb.", "limits": "There is no silicon channel, gate metal or fixed charge, and the layer was put at the interface by hand. The potentials have no explicit long-range electrostatics. PET-MAD's energies favour large dipoles more than r²SCAN's do, so it probably exaggerates differences between layers. The slab's free faces can set its gap. The melt's height is fixed by an assumed volume for each oxide, which the added thickness mostly repeats.", "note": "This is one small glass. Its step scatters from glass to glass by 0.6 to 1.2 V, depending on the layer, so only the mean of many is a prediction. A state's shares are as the DFT code divides it among the atoms, and another division would give other shares.", "zero_of_the_shifts": "The blank only adds HfO₂ to HfO₂, which should shift nothing, yet its vacuum step lies 0.21 ± 0.05 V from that of the stack with no layer, for an unknown cause. So the zero of these shifts is unsure by about that much, and those from the blank were mostly more negative than the measured ones.", "threshold_shift_of_all_cells_V": {"mean": -0.811, "standard_error": 0.086, "cells": 125, "mean_from_the_stack_with_no_layer": -0.596}, "r2SCAN": {"vacuum_step_hafnia_less_silica_eV": -1.717, "slab_gap_eV": 2.551, "highest_filled_state_shares": {"O": 0.94, "Si": 0.05, "Hf": 0.0, "Rb": 0.01, "Ge": 0.0}, "lowest_empty_state_shares": {"O": 0.52, "Si": 0.02, "Hf": 0.43, "Rb": 0.01, "Ge": 0.02}, "threshold_shift_V": 0.598, "largest_force_left_eV_per_angstrom": 0.073, "dopants": {"Ge": {"effective_coordination_number": 3.98, "oxygen_bond_angstrom": 1.743, "share_of_its_oxygens_on_Si": 0.38, "share_of_its_oxygens_on_Hf": 0.62}, "Rb": {"effective_coordination_number": 6.21, "oxygen_bond_angstrom": 2.912, "share_of_its_oxygens_on_Si": 0.6, "share_of_its_oxygens_on_Hf": 0.47}}, "Si_O_Si_bridges": 43, "oxygens_on_one_Si": 10, "O_O_bonds": 0}, "HSE06_on_that_structure": {"vacuum_step_hafnia_less_silica_eV": -1.831, "slab_gap_eV": 3.669}, "structure_from_the_learned_potentials": {"cell_angstrom": [10.5, 10.5, 28.0], "elements": "O O O O Si O O Si O O O Si O O Si O O Si O O O O O O O O O O Si O Si O Si O O Si O Si O O O O Si O Si O O Si O O Si Si Si O O Si O O O O O Si Si O Si Si O Si Si Si O O O O O O O O O O O Hf Hf O Hf Hf O O O O O O O O O O O O O Hf O Hf O Hf O O O Hf O O O O Hf O O O O O Hf O Hf O Hf Hf Hf Hf Hf Hf Hf Hf O O O Hf Hf O O Hf O O O Hf O Hf O Rb O O Rb O Ge O Ge", "tags": "101111010100111100110011010010011000100010010101010101110000000101001001112111112221212111222121222222121211122211112212112111112122122222221112111111111", "positions_angstrom": [[0.866, 1.86, 9.979], [8.316, 8.392, 5.515], [3.598, 5.853, 12.217], [1.379, 9.415, 13.663], [0.938, 10.45, 14.848], [0.003, 7.827, 11.955], [6.318, 6.711, 5.336], [2.984, 5.796, 13.702], [1.421, 1.264, 5.59], [8.902, 0.949, 10.648], [6.534, 1.057, 6.015], [5.37, 5.598, 6.028], [4.116, 2.0, 9.717], [4.464, 5.44, 9.847], [7.088, 8.241, 11.311], [10.318, 2.546, 12.149], [9.181, 1.003, 5.656], [1.27, 0.757, 8.887], [7.145, 9.656, 12.149], [7.759, 1.547, 12.846], [0.269, 9.429, 5.791], [5.67, 9.144, 5.823], [7.996, 7.199, 12.119], [3.165, 7.55, 9.038], [2.613, 5.385, 7.631], [8.158, 5.471, 17.498], [7.86, 4.992, 8.192], [8.038, 2.604, 7.373], [5.0, 5.93, 11.326], [3.978, 0.631, 5.791], [2.709, 4.539, 6.247], [9.403, 6.072, 10.23], [2.855, 8.848, 10.015], [3.137, 3.019, 6.544], [5.168, 0.045, 8.088], [8.206, 8.943, 8.415], [1.549, 9.785, 9.587], [0.126, 0.5, 6.174], [1.202, 4.577, 5.654], [2.591, 0.856, 7.96], [6.855, 10.417, 18.092], [9.595, 8.329, 7.836], [6.825, 8.054, 6.097], [5.666, 7.446, 11.143], [2.78, 1.459, 6.459], [2.05, 1.134, 14.844], [8.992, 4.563, 5.853], [9.441, 6.616, 11.762], [10.44, 6.802, 5.862], [6.31, 0.861, 10.436], [10.389, 5.257, 6.335], [1.406, 8.153, 12.679], [3.793, 6.082, 8.472], [7.908, 8.726, 9.978], [9.327, 3.527, 9.847], [7.497, 0.622, 11.462], [3.939, 5.173, 5.359], [8.042, 10.459, 7.849], [7.034, 8.044, 7.726], [0.086, 0.824, 7.786], [4.993, 6.322, 7.428], [9.786, 8.22, 6.221], [7.77, 4.099, 6.842], [4.121, 9.824, 10.252], [9.235, 4.966, 9.062], [4.871, 0.651, 9.588], [6.305, 4.276, 6.184], [5.329, 0.082, 6.465], [9.91, 2.235, 10.594], [7.97, 1.132, 6.738], [10.423, 5.112, 7.97], [2.5, 8.291, 11.522], [4.883, 1.666, 16.682], [4.115, 6.045, 14.825], [5.661, 7.137, 22.61], [7.115, 3.186, 18.207], [9.654, 1.946, 16.953], [5.553, 5.424, 17.106], [0.735, 9.684, 16.284], [4.24, 7.219, 18.912], [8.424, 1.885, 20.847], [1.704, 8.882, 22.236], [4.29, 0.133, 21.137], [3.248, 4.154, 16.614], [9.538, 3.635, 21.137], [6.561, 5.123, 18.742], [5.702, 5.38, 20.654], [9.791, 5.508, 12.874], [7.019, 6.356, 14.818], [6.888, 7.227, 18.712], [8.103, 7.131, 22.662], [2.852, 0.133, 22.661], [3.175, 5.384, 20.848], [9.718, 3.701, 18.925], [0.411, 7.135, 22.608], [1.645, 3.918, 18.99], [5.661, 3.633, 22.612], [0.454, 8.881, 20.651], [2.852, 3.633, 22.664], [1.703, 5.383, 22.236], [8.103, 0.132, 22.66], [6.956, 8.882, 22.237], [1.953, 6.413, 17.49], [1.704, 1.881, 22.236], [10.038, 7.257, 18.829], [0.452, 5.384, 20.65], [9.677, 3.204, 14.602], [10.07, 9.014, 17.786], [5.323, 8.1, 16.667], [3.175, 1.884, 20.848], [8.426, 8.882, 20.847], [8.423, 5.384, 20.846], [0.221, 4.86, 14.446], [9.97, 0.142, 18.929], [8.577, 8.551, 16.633], [10.339, 4.934, 16.406], [8.102, 3.634, 22.664], [5.702, 1.875, 20.654], [3.889, 6.526, 17.023], [0.451, 1.874, 20.652], [3.472, 2.401, 15.545], [4.474, 0.073, 19.058], [6.954, 1.881, 22.238], [5.606, 8.871, 18.589], [5.818, 1.541, 18.439], [0.42, 5.499, 18.374], [0.338, 2.001, 18.499], [5.966, 4.737, 14.269], [4.289, 3.634, 21.14], [8.573, 3.58, 16.709], [2.852, 7.132, 22.662], [5.703, 8.881, 20.654], [2.233, 1.867, 17.62], [9.54, 0.134, 21.135], [6.955, 5.383, 22.238], [3.175, 8.883, 20.847], [0.412, 3.635, 22.606], [4.29, 7.135, 21.137], [5.662, 0.134, 22.61], [0.411, 0.133, 22.608], [7.218, 3.568, 15.265], [7.23, 7.093, 16.593], [5.972, 5.012, 12.247], [9.54, 7.134, 21.135], [4.553, 3.491, 19.011], [2.983, 2.802, 11.791], [9.953, 0.478, 14.296], [4.579, 3.21, 14.196], [6.963, 0.03, 15.183], [2.1, 4.436, 14.023], [9.38, 1.903, 13.48], [1.728, 6.876, 13.722], [3.031, 3.364, 18.161]]}, "structure_after_r2SCAN": {"cell_angstrom": [10.5, 10.5, 28.0], "elements": "O O O O Si O O Si O O O Si O O Si O O Si O O O O O O O O O O Si O Si O Si O O Si O Si O O O O Si O Si O O Si O O Si Si Si O O Si O O O O O Si Si O Si Si O Si Si Si O O O O O O O O O O O Hf Hf O Hf Hf O O O O O O O O O O O O O Hf O Hf O Hf O O O Hf O O O O Hf O O O O O Hf O Hf O Hf Hf Hf Hf Hf Hf Hf Hf O O O Hf Hf O O Hf O O O Hf O Hf O Rb O O Rb O Ge O Ge", "tags": "101111010100111100110011010010011000100010010101010101110000000101001001112111112221212111222121222222121211122211112212112111112122122222221112111111111", "positions_angstrom": [[0.85, 1.849, 9.979], [8.316, 8.392, 5.515], [3.506, 5.926, 12.095], [1.206, 9.487, 13.605], [0.742, 10.584, 14.724], [-0.087, 7.941, 11.808], [6.318, 6.711, 5.336], [2.83, 5.878, 13.549], [1.421, 1.264, 5.59], [8.877, 0.963, 10.631], [6.534, 1.057, 6.015], [5.37, 5.598, 6.028], [4.072, 2.043, 9.662], [4.456, 5.412, 9.812], [7.004, 8.321, 11.27], [10.277, 2.584, 12.126], [9.181, 1.003, 5.656], [1.27, 0.757, 8.887], [7.031, 9.744, 12.092], [7.629, 1.682, 12.732], [0.269, 9.429, 5.791], [5.67, 9.144, 5.823], [7.914, 7.29, 12.086], [3.172, 7.549, 9.065], [2.613, 5.385, 7.631], [7.864, 5.737, 17.301], [7.86, 4.992, 8.192], [8.038, 2.604, 7.373], [4.947, 5.997, 11.26], [3.978, 0.631, 5.791], [2.709, 4.539, 6.247], [9.329, 6.142, 10.156], [2.851, 8.875, 10.006], [3.137, 3.019, 6.544], [5.168, 0.045, 8.088], [8.206, 8.943, 8.415], [1.535, 9.781, 9.564], [0.126, 0.5, 6.174], [1.202, 4.577, 5.654], [2.591, 0.856, 7.96], [6.506, 10.693, 17.845], [9.595, 8.329, 7.836], [6.825, 8.054, 6.097], [5.589, 7.517, 11.077], [2.78, 1.459, 6.459], [1.815, 1.296, 14.641], [8.992, 4.563, 5.853], [9.348, 6.728, 11.661], [10.44, 6.802, 5.862], [6.285, 0.93, 10.341], [10.389, 5.257, 6.335], [1.281, 8.255, 12.593], [3.793, 6.082, 8.472], [7.889, 8.771, 9.972], [9.342, 3.548, 9.852], [7.433, 0.696, 11.394], [3.939, 5.173, 5.359], [8.042, 10.459, 7.849], [7.034, 8.044, 7.726], [0.086, 0.824, 7.786], [4.993, 6.322, 7.428], [9.786, 8.22, 6.221], [7.77, 4.099, 6.842], [4.104, 9.866, 10.236], [9.235, 4.966, 9.062], [4.831, 0.702, 9.552], [6.305, 4.276, 6.184], [5.329, 0.082, 6.465], [9.895, 2.236, 10.58], [7.97, 1.132, 6.738], [10.423, 5.112, 7.97], [2.464, 8.376, 11.526], [4.544, 1.955, 16.455], [3.936, 6.214, 14.663], [5.297, 7.401, 22.361], [6.799, 3.446, 18.029], [9.357, 2.154, 16.753], [5.257, 5.674, 16.91], [0.553, 9.871, 16.182], [3.905, 7.495, 18.673], [8.06, 2.15, 20.599], [1.34, 9.147, 21.987], [3.926, 0.398, 20.888], [2.928, 4.414, 16.391], [9.174, 3.9, 20.888], [6.272, 5.393, 18.535], [5.338, 5.645, 20.405], [9.704, 5.592, 12.732], [6.806, 6.543, 14.658], [6.569, 7.511, 18.49], [7.739, 7.396, 22.413], [2.488, 0.398, 22.412], [2.811, 5.648, 20.6], [9.393, 3.949, 18.678], [0.047, 7.4, 22.359], [1.331, 4.161, 18.771], [5.297, 3.897, 22.363], [0.09, 9.146, 20.402], [2.488, 3.897, 22.415], [1.339, 5.647, 21.987], [7.739, 0.397, 22.412], [6.592, 9.147, 21.989], [1.642, 6.674, 17.259], [1.34, 2.146, 21.988], [9.69, 7.486, 18.632], [0.088, 5.648, 20.401], [9.464, 3.376, 14.472], [9.798, 9.252, 17.621], [5.024, 8.353, 16.423], [2.811, 2.149, 20.599], [8.062, 9.147, 20.598], [8.059, 5.649, 20.597], [0.077, 4.978, 14.322], [9.621, 0.402, 18.713], [8.326, 8.812, 16.433], [10.066, 5.158, 16.228], [7.738, 3.899, 22.415], [5.338, 2.14, 20.405], [3.596, 6.78, 16.794], [0.087, 2.139, 20.403], [3.158, 2.677, 15.281], [4.128, 0.337, 18.812], [6.59, 2.146, 21.989], [5.274, 9.146, 18.34], [5.474, 1.817, 18.203], [0.125, 5.758, 18.163], [0.034, 2.237, 18.282], [5.775, 4.899, 14.173], [3.925, 3.899, 20.892], [8.311, 3.811, 16.579], [2.488, 7.397, 22.413], [5.339, 9.146, 20.405], [1.894, 2.108, 17.37], [9.176, 0.399, 20.886], [6.591, 5.648, 21.99], [2.811, 9.148, 20.598], [0.048, 3.9, 22.357], [3.926, 7.4, 20.888], [5.298, 0.399, 22.361], [0.047, 0.398, 22.359], [6.966, 3.697, 15.14], [6.969, 7.362, 16.395], [5.92, 5.094, 12.168], [9.176, 7.398, 20.886], [4.203, 3.738, 18.776], [2.861, 3.095, 11.52], [9.748, 0.572, 14.199], [4.371, 3.397, 13.986], [6.505, 0.257, 14.938], [1.96, 4.506, 13.887], [9.231, 2.024, 13.409], [1.563, 6.935, 13.591], [2.696, 3.594, 17.914]]}, "run_times": ["melt and quench of 2 cells with the learned potential PET-MAD, 64 runs (153 atoms): 1,929 to 5,661 s each on 4 vCPUs (AMD EPYC, Intel Xeon).", "r²SCAN relaxation, 128 runs (153 atoms): 96 to 841 s each on 16 vCPUs (AMD EPYC, Intel Xeon).", "HSE06 single point, 4 runs (153 atoms): 446 to 728 s each on 16 vCPUs (AMD EPYC, Intel Xeon)."]}